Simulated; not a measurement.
{"material": "Cu₃Au(111) on SrF₂(111) (fluorite structure)", "family": "metal films on oxides and halides", "design": {"metal": "Cu3Au(111)", "substrate": "SrF2(111)"}, "interface": "Cu₃Au(111) on SrF₂(111) (fluorite structure)", "metal_structure": "L1₂", "model": "A clean film on a clean face, at 0 K. It is strained to a common cell with at least six of its atoms to a layer, and never to a smaller one or a multiple of that, even where the two lattices match, so it usually meets the face at many different sites. The work of adhesion is the work to part them, or twice the metal's surface energy if that is less. The contact angle follows from it by the Young–Dupré equation.", "method": "r²SCAN+rVV10 with PAW at 450 eV, in the DFT code. The learned potential PET-MAD searched for the face's reconstruction and the film's placing, and DFT relaxed the lowest that it found, with the ceramic's lower half held and the film's outer layers rigid. There is no dipole correction. Each material's crystal and surface energy, and an insulator's band edges, were calculated once beforehand, and aren't among this design's timed runs.", "check_against_measurements": {"summary": "The work of adhesion was compared with published wetting, mostly read at second hand (Harding 1970, Ogino 1973, Li 1992, Gladkikh 2015, and others). Nearly all is of liquid drops, whose works were divided by 0.78, the median ratio of the liquids' measured tensions to the calculated surface energies. On 46 pairs, changes were 0.73 J/m² off, against 0.84 for predicting none, but changes of substrate alone were no better than predicting none, and Fe, Co and Ni on silica came out about 1 J/m² too low. So the least change is supported only for a change of metal. A single contact angle, fitted to all pairs, does better, at 0.60. Pairs that reacted in the laboratory were left out, though some are allowed here, such as Ti on MgO. The angle was not scored, and the height and the barrier are unchecked. Three pairs that were found later, on Y₂O₃ and BaTiO₃, were missed by 0.4 to 0.6 J/m², and leave those figures nearly as they are. Only 16 of the listed crystals were compared, so the rest are unchecked, as are films of Sb, Bi and compounds.", "properties": {"work of adhesion": {"bar": "missed, with an error in a change of 0.73 J/m² where at most 0.45 was allowed, and 73% of signs right where 80% were needed", "least_change_taken_as_resolved": "0.8 J/m²"}}, "failed": {"a work of adhesion's change between two substrates": "an error in a change of 0.68 J/m², against a bar of 0.45 and 0.60 for predicting no change"}}, "known_limit": "The work to part is the strained film's, while the metal's surface energy is the unstrained one. The contact angle, the cap on the work of adhesion and any interface energy therefore mix the two, and may be biased where the strain changes the film's area by over 5%, as it does in this cell. The size of that bias wasn't calculated.", "warnings": ["The film is perfectly ordered, and none of its elements is let gather at a face. Its contact angle is only formal."], "work_of_adhesion_J_per_m2": 0.45, "work_to_part_J_per_m2": 0.45, "work_to_part_before_sides_relax_J_per_m2": 0.5, "work_to_part_by_PET_MAD_J_per_m2": 0.26, "given_back_as_sides_relax_J_per_m2": {"film": 0.03, "ceramic": 0.02}, "contact_angle_degrees": 136, "metal_surface_energy_J_per_m2": 1.63, "ceramic_surface_energy_mean_of_both_faces_J_per_m2": 0.53, "first_layer_above_highest_ceramic_atom_angstrom": 2.37, "first_layer_to_nearest_ceramic_atom": {"Au–F": {"least_angstrom": 2.82, "mean_angstrom": 2.98, "film_atoms": 4, "film_atoms_near_the_least": 3, "near_means_within_angstrom": 0.35}, "Au–Sr": {"least_angstrom": 3.42, "mean_angstrom": 3.58, "film_atoms": 4, "film_atoms_near_the_least": 3, "near_means_within_angstrom": 0.35}, "Cu–F": {"least_angstrom": 2.27, "mean_angstrom": 2.92, "film_atoms": 12, "film_atoms_near_the_least": 3, "near_means_within_angstrom": 0.35}, "Cu–Sr": {"least_angstrom": 3.44, "mean_angstrom": 3.67, "film_atoms": 12, "film_atoms_near_the_least": 10, "near_means_within_angstrom": 0.35}}, "in_the_top_angstrom_of_a_cell_of_the_bare_face": "1 F and 1 Sr", "area_angstrom2": 100.7, "film_principal_strains": [0.0259, 0.0259], "angle_as_laid_between_film_shortest_in_plane_bond_and_face_shortest_repeat_degrees": 19.1, "k_mesh": [3, 3, 1], "electron_barrier_with_HSE06_edges_eV": 3.68, "ceramic_HSE06_gap_on_its_mesh_eV": 9.11, "barrier_range_over_the_middle_atoms_eV": 0.14, "barrier_definition": "The bulk's HSE06 conduction edge, lined up on the electrostatic potential at the slab's middle atoms, less the slab's r²SCAN+rVV10 Fermi level. The range is the span of those atoms' line-ups. That span is between single sites of a thin, relaxed slab, and isn't the mean's error. In 173 test designs the innermost atoms alone moved the mean by at most about 0.25 eV.", "bulk_HSE06_and_r2SCAN_edges_seconds_on_16_CPUs": 8, "crystals": ["Cu₃Au is indexed in Pm-3m, with a = 3.716 Å, as DFT relaxed it. It started from the Crystallography Open Database's entry 9013496, which PET-MAD relaxed first."], "structure_relaxed_by_PET_MAD": {"cell_angstrom": [[-10.188, 3.529, 0.0], [-8.151, -7.059, 0.0], [0.0, 0.0, 28.142]], "elements": ["F", "F", "F", "F", "F", "F", "F", "Sr", "Sr", "Sr", "Sr", "Sr", "Sr", "Sr", "F", "F", "F", "F", "F", "F", "F", "F", "F", "F", "F", "F", "F", "F", "Sr", "Sr", "Sr", "Sr", "Sr", "Sr", "Sr", "F", "F", "F", "F", "F", "F", "F", "F", "F", "F", "F", "F", "F", "F", "Sr", "Sr", "Sr", "Sr", "Sr", "Sr", "Sr", "F", "F", "F", "F", "F", "F", "F", "Cu", "Cu", "Cu", "Cu", "Cu", "Cu", "Cu", "Cu", "Cu", "Cu", "Cu", "Cu", "Au", "Au", "Au", "Au", "Cu", "Cu", "Cu", "Cu", "Cu", "Cu", "Cu", "Cu", "Cu", "Cu", "Cu", "Cu", "Au", "Au", "Au", "Au", "Cu", "Cu", "Cu", "Cu", "Cu", "Cu", "Cu", "Cu", "Cu", "Cu", "Cu", "Cu", "Au", "Au", "Au", "Au", "Cu", "Cu", "Cu", "Cu", "Cu", "Cu", "Cu", "Cu", "Cu", "Cu", "Cu", "Cu", "Au", "Au", "Au", "Au"], "positions_angstrom": [[-10.182, -1.177, 5.5], [-8.144, 2.352, 5.5], [-6.106, -1.177, 5.5], [-12.219, -4.706, 5.5], [-2.031, -1.177, 5.5], [-8.144, -4.706, 5.5], [-14.257, -1.177, 5.5], [-12.222, -2.353, 6.324], [-10.184, 1.176, 6.324], [-8.146, -2.353, 6.324], [-6.109, 1.176, 6.324], [-4.071, -2.353, 6.324], [-10.184, -5.882, 6.324], [-16.297, -2.353, 6.324], [-14.258, -3.529, 7.172], [-12.22, 0.001, 7.172], [-10.183, -3.529, 7.172], [-8.145, 0.001, 7.172], [-6.108, -3.529, 7.172], [-4.07, 0.001, 7.172], [-18.333, -3.529, 7.172], [-12.224, -2.354, 8.812], [-10.187, 1.176, 8.812], [-8.149, -2.354, 8.812], [-6.111, 1.176, 8.812], [-4.074, -2.354, 8.812], [-10.187, -5.883, 8.812], [-16.3, -2.354, 8.812], [-14.264, -3.529, 9.662], [-12.226, -0.0, 9.662], [-10.188, -3.529, 9.662], [-8.151, -0.0, 9.662], [-6.113, -3.529, 9.662], [-4.075, -0.0, 9.662], [0.0, 0.0, 9.662], [-10.186, -1.192, 10.535], [-8.156, 2.37, 10.552], [-6.113, -1.174, 10.525], [-12.24, -4.694, 10.531], [-2.021, -1.178, 10.551], [-8.161, -4.718, 10.547], [-14.245, -1.168, 10.535], [-14.29, -3.487, 12.201], [-12.165, 0.003, 12.207], [-10.206, -3.565, 12.201], [-8.186, 0.025, 12.171], [-6.119, -3.569, 12.161], [-4.039, 0.024, 12.164], [-10.19, 3.536, 12.239], [-10.17, -1.205, 13.014], [-8.143, 2.37, 13.028], [-6.113, -1.176, 12.977], [-12.264, -4.7, 13.002], [-2.034, -1.178, 13.027], [-8.162, -4.698, 13.025], [-14.24, -1.149, 13.008], [-12.213, -2.367, 13.915], [-10.107, 1.155, 13.987], [-8.115, -2.369, 13.751], [-6.145, 1.16, 13.731], [-4.07, -2.326, 13.685], [-10.284, -5.908, 13.982], [-16.301, -2.243, 13.977], [-16.319, -1.667, 16.169], [-20.383, -5.212, 16.414], [-21.423, 0.165, 16.278], [-25.468, -3.413, 16.33], [-15.794, -4.156, 16.404], [-19.933, -7.703, 16.337], [-20.907, -2.427, 16.145], [-25.004, -5.913, 16.338], [-13.865, -2.501, 16.336], [-17.96, -6.007, 16.144], [-19.028, -0.714, 16.402], [-23.085, -4.262, 16.36], [-18.392, -3.364, 16.259], [-22.485, -6.896, 16.253], [-23.476, -1.587, 16.263], [-27.578, -5.11, 16.272], [-19.414, -2.201, 18.398], [-23.48, -5.718, 18.414], [-14.296, -3.969, 18.426], [-18.409, -7.446, 18.363], [-18.89, -4.82, 18.398], [-14.846, -1.314, 18.358], [-24.003, -3.038, 18.417], [-19.921, 0.497, 18.418], [-16.887, -3.055, 18.402], [-20.988, -6.601, 18.427], [-21.918, -1.294, 18.338], [-26.047, -4.834, 18.412], [-21.452, -3.91, 18.36], [-17.357, -0.434, 18.352], [-16.388, -5.724, 18.355], [-12.279, -2.183, 18.394], [-17.377, -4.53, 20.496], [-21.452, -8.059, 20.496], [-22.471, -2.765, 20.496], [-26.546, -6.294, 20.496], [-17.886, -1.883, 20.496], [-21.962, -5.412, 20.496], [-22.98, -0.118, 20.496], [-27.056, -3.647, 20.496], [-19.924, -3.647, 20.496], [-23.999, -7.177, 20.496], [-25.018, -1.883, 20.496], [-29.094, -5.412, 20.496], [-15.339, -2.765, 20.496], [-19.415, -6.294, 20.496], [-20.434, -1.0, 20.496], [-24.509, -4.53, 20.496], [-16.358, -1.589, 22.642], [-20.434, -5.118, 22.642], [-21.452, 0.176, 22.642], [-25.528, -3.353, 22.642], [-15.849, -4.236, 22.642], [-19.924, -7.765, 22.642], [-20.943, -2.471, 22.642], [-25.018, -6.0, 22.642], [-13.811, -2.471, 22.642], [-17.886, -6.0, 22.642], [-18.905, -0.706, 22.642], [-22.98, -4.236, 22.642], [-18.396, -3.353, 22.642], [-22.471, -6.882, 22.642], [-23.49, -1.589, 22.642], [-27.565, -5.118, 22.642]]}, "structure_relaxed_by_DFT": {"cell_angstrom": [[-10.188, 3.529, 0.0], [-8.151, -7.059, 0.0], [0.0, 0.0, 28.142]], "elements": ["F", "F", "F", "F", "F", "F", "F", "Sr", "Sr", "Sr", "Sr", "Sr", "Sr", "Sr", "F", "F", "F", "F", "F", "F", "F", "F", "F", "F", "F", "F", "F", "F", "Sr", "Sr", "Sr", "Sr", "Sr", "Sr", "Sr", "F", "F", "F", "F", "F", "F", "F", "F", "F", "F", "F", "F", "F", "F", "Sr", "Sr", "Sr", "Sr", "Sr", "Sr", "Sr", "F", "F", "F", "F", "F", "F", "F", "Cu", "Cu", "Cu", "Cu", "Cu", "Cu", "Cu", "Cu", "Cu", "Cu", "Cu", "Cu", "Au", "Au", "Au", "Au", "Cu", "Cu", "Cu", "Cu", "Cu", "Cu", "Cu", "Cu", "Cu", "Cu", "Cu", "Cu", "Au", "Au", "Au", "Au", "Cu", "Cu", "Cu", "Cu", "Cu", "Cu", "Cu", "Cu", "Cu", "Cu", "Cu", "Cu", "Au", "Au", "Au", "Au", "Cu", "Cu", "Cu", "Cu", "Cu", "Cu", "Cu", "Cu", "Cu", "Cu", "Cu", "Cu", "Au", "Au", "Au", "Au"], "positions_angstrom": [[-10.182, -1.177, 5.5], [-8.144, 2.352, 5.5], [-6.106, -1.177, 5.5], [-12.219, -4.706, 5.5], [-2.031, -1.177, 5.5], [-8.144, -4.706, 5.5], [-14.257, -1.177, 5.5], [-12.222, -2.353, 6.324], [-10.184, 1.176, 6.324], [-8.146, -2.353, 6.324], [-6.109, 1.176, 6.324], [-4.071, -2.353, 6.324], [-10.184, -5.882, 6.324], [-16.297, -2.353, 6.324], [-14.258, -3.529, 7.172], [-12.22, 0.001, 7.172], [-10.183, -3.529, 7.172], [-8.145, 0.001, 7.172], [-6.108, -3.529, 7.172], [-4.07, 0.001, 7.172], [-18.333, -3.529, 7.172], [-12.224, -2.354, 8.812], [-10.187, 1.176, 8.812], [-8.149, -2.354, 8.812], [-6.111, 1.176, 8.812], [-4.074, -2.354, 8.812], [-10.187, -5.883, 8.812], [-16.3, -2.354, 8.812], [-14.264, -3.529, 9.662], [-12.226, 0.0, 9.662], [-10.188, -3.529, 9.662], [-8.151, 0.0, 9.662], [-6.113, -3.529, 9.662], [-4.075, 0.0, 9.662], [0.0, 0.0, 9.662], [-10.188, -1.191, 10.51], [-8.154, 2.367, 10.521], [-6.114, -1.174, 10.497], [-12.238, -4.697, 10.506], [-2.025, -1.18, 10.522], [-8.16, -4.717, 10.52], [-14.247, -1.169, 10.509], [-14.283, -3.487, 12.16], [-12.172, 0.003, 12.171], [-10.209, -3.564, 12.162], [-8.193, 0.028, 12.137], [-6.119, -3.569, 12.129], [-4.036, 0.024, 12.134], [-10.196, 3.531, 12.188], [-10.173, -1.199, 12.997], [-8.145, 2.378, 12.999], [-6.116, -1.174, 12.951], [-12.256, -4.698, 12.987], [-2.03, -1.182, 13.004], [-8.166, -4.708, 13.001], [-14.249, -1.154, 12.99], [-12.214, -2.359, 13.855], [-10.118, 1.162, 13.93], [-8.119, -2.374, 13.668], [-6.146, 1.167, 13.651], [-4.074, -2.324, 13.633], [-10.27, -5.908, 13.919], [-16.304, -2.272, 13.887], [-16.312, -1.672, 16.216], [-20.385, -5.215, 16.406], [-21.413, 0.142, 16.301], [-25.463, -3.429, 16.345], [-15.793, -4.161, 16.397], [-19.921, -7.703, 16.345], [-20.904, -2.421, 16.184], [-24.996, -5.924, 16.349], [-13.874, -2.507, 16.346], [-17.964, -6.015, 16.176], [-19.016, -0.715, 16.396], [-23.071, -4.269, 16.361], [-18.39, -3.366, 16.262], [-22.48, -6.902, 16.247], [-23.48, -1.599, 16.258], [-27.572, -5.118, 16.267], [-19.416, -2.204, 18.376], [-23.477, -5.73, 18.391], [-14.293, -3.975, 18.4], [-18.401, -7.459, 18.352], [-18.889, -4.83, 18.375], [-14.841, -1.309, 18.352], [-23.996, -3.047, 18.396], [-19.922, 0.494, 18.397], [-16.881, -3.06, 18.381], [-20.983, -6.61, 18.4], [-21.932, -1.305, 18.333], [-26.052, -4.838, 18.393], [-21.449, -3.925, 18.348], [-17.364, -0.436, 18.345], [-16.381, -5.725, 18.341], [-12.279, -2.189, 18.372], [-17.378, -4.538, 20.448], [-21.453, -8.068, 20.448], [-22.472, -2.774, 20.448], [-26.547, -6.303, 20.448], [-17.887, -1.891, 20.448], [-21.962, -5.421, 20.448], [-22.981, -0.127, 20.448], [-27.057, -3.656, 20.448], [-19.925, -3.656, 20.448], [-24.0, -7.185, 20.448], [-25.019, -1.891, 20.448], [-29.094, -5.42, 20.448], [-15.34, -2.774, 20.448], [-19.416, -6.303, 20.448], [-20.434, -1.009, 20.448], [-24.51, -4.538, 20.448], [-16.359, -1.597, 22.593], [-20.434, -5.126, 22.593], [-21.453, 0.168, 22.593], [-25.528, -3.362, 22.593], [-15.85, -4.244, 22.593], [-19.925, -7.773, 22.593], [-20.944, -2.48, 22.593], [-25.019, -6.009, 22.593], [-13.812, -2.48, 22.593], [-17.887, -6.009, 22.593], [-18.906, -0.715, 22.593], [-22.981, -4.244, 22.593], [-18.397, -3.362, 22.593], [-22.472, -6.891, 22.593], [-23.491, -1.597, 22.593], [-27.566, -5.126, 22.593]]}, "run_times": ["search of a film's placings with PET-MAD (127 atoms): 65 s on 16 vCPUs (AMD EPYC).", "r²SCAN+rVV10 relaxation of a slab, 5 runs (63 to 127 atoms): 41 to 448 s each on 16 vCPUs (AMD EPYC, Intel Xeon).", "r²SCAN+rVV10 levels of a slab (127 atoms): 133 s on 16 vCPUs (AMD EPYC)."]}